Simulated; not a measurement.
{"formula": "TiTeS", "space_group": "P-3m1", "property": "random alloy", "of": {"alloy": "Ti(Te1-xSx)2", "x": 0.5}, "method": {"name": "r²SCAN+rVV10 on a special quasirandom cell of 99 atoms, at 0 K and without the entropy of mixing", "program": "The DFT code, and icet 4.0 for the arrangement", "known_error": "We have no test on such alloys, and in our tests on eight alloys of two metals, the mixing energy missed the measured or fitted one by 17 meV per atom on average, and by 48 in Cu–Au."}, "notes": ["Neither end member was found to have moments, and the cell was calculated without spin.", "The distances are means over each shared site's 3 nearest atoms."], "caution": "Some of these results are doubtful; see the notes after them.", "values": {"mixing_energy_meV_per_atom": 13.7, "interaction_parameter_eV_per_shared_site": 0.082, "formation_energy_eV_per_atom": -1.159, "density_g_per_cm3": 4.78, "volume_Å3_per_atom": 24.03, "volume_above_vegards_law_percent": 4.2, "mean_nearest_neighbour_distances_Å": {"Ti–Te": 2.77, "Ti–S": 2.42}}, "structure": {"cell": {"a": 3.582, "c": 6.489}, "sites": [["Ti", "1a", 0, 0, 0], [{"Te": 0.5, "S": 0.5}, "2d", "1/3", "2/3", 0.2398]], "relaxed_in": "r²SCAN+rVV10", "starting_structure": "one between the relaxed TiTe2 and TiS2, both begun in the structure of TiTe2, which is a measured one from the Crystallography Open Database"}, "ground_state": {"method": "r²SCAN+rVV10", "program": "dft", "energy_above_hull_meV_per_atom": 45}, "notes_on_the_results": {"notes": ["Those differ slightly, which adds to the error of any difference between the runs, and can by itself fail a check.", "The cell has no gap in r²SCAN+rVV10, so HSE06 wasn't run.", "Among measured and predicted phases the hull is of Ti2S3 (Cc), TiTe2 (P-3m1) and Te, and lies 31 meV per atom below the end members in this structure, from which the mixing energy is taken.", "The mixing energy takes the end members on the cell's own k-points, and would be 13.4 meV per atom with them on their usual meshes. In our tests on small cells of metals, the k-points left errors of up to 4 meV per atom in the mixing energy.", "The structure is the supercell's average, in TiTe2's symmetry, and the atoms lie up to 0.38 Å from its sites. A learned potential took the relaxation's first steps, and DFT finished it.", "The formation energy is relative to ω-Ti (lower in r²SCAN+rVV10 than its usual form), orthorhombic S₈ and trigonal Te.", "Another structure of this formula, one from the Materials Project in space group P3m1, lies 30 meV per atom below the crystal. That structure has a formation energy of −1.189 eV per atom and 23.4 Å³ per atom, and is listed with 3 atoms in its primitive cell. On its own mesh of k-points, that structure's gap is zero in r²SCAN+rVV10."]}, "run_times": {"this_property": ["r²SCAN+rVV10 single point, 4 runs (3 atoms): from 6 s (450 k-points, light settings) to 8 s (450 k-points, spin-polarised, light settings) on 4 vCPUs (AMD EPYC), summing to 28 s.", "r²SCAN+rVV10 relaxation, 3 runs (3 atoms): from 9 s to 12 s (both of those: 576 k-points, spin-polarised, 6 steps) on 16 vCPUs (AMD EPYC), summing to 32 s.", "r²SCAN+rVV10 single point with band energies (3 atoms, 648 k-points, bands at 320 k-points): 15 s on 4 vCPUs (AMD EPYC).", "r²SCAN+rVV10 single point with density of states (3 atoms, 2,025 k-points): 15 s on 4 vCPUs (AMD EPYC).", "r²SCAN+rVV10+SOC single point with density of states (3 atoms, 2,025 k-points): 11 s on 16 vCPUs (AMD EPYC).", "The learned potential PET-MAD, first guess at the structure, which DFT may not use (3 atoms): 14 s on 4 vCPUs (AMD EPYC).", "r²SCAN+rVV10 single point, 12 runs: from 5 s (3 atoms, 288 k-points, light settings) to 44 s (3 atoms, 1,584 k-points) on 4 vCPUs (Intel Xeon), summing to 2.4 min.", "r²SCAN+rVV10 single point (99 atoms, 48 k-points): 2.7 min on 16 vCPUs (AMD EPYC).", "r²SCAN+rVV10 relaxation, 4 runs (3 atoms): from 7 s (196 k-points, 5 steps) to 10 s (375 k-points, 7 steps) on 4 vCPUs (Intel Xeon), summing to 35 s.", "r²SCAN+rVV10 relaxation (99 atoms, 2×2×2 k-mesh, 6 steps): 1.7 min on 16 vCPUs (AMD EPYC).", "r²SCAN+rVV10 single point with band energies, 4 runs (3 atoms): from 5 s (450 k-points, bands at 20 k-points) to 10 s (450 k-points, bands at 232 k-points) on 4 vCPUs (Intel Xeon), summing to 26 s.", "The learned potential PET-MAD, relaxations of the shaken end members, with the choice of their supercell (99 atoms): 78 s on 4 vCPUs (Intel Xeon).", "HSE06 single point with band energies (3 atoms, 196 k-points, bands at 3 k-points): 26 s on 16 vCPUs (AMD EPYC).", "HSE06 single point with band energies, 2 runs (3 atoms, bands at 3 k-points): 5 s (288 k-points) and 10 s (33 k-points) on 16 vCPUs.", "icet and the learned potential PET-MAD, search for a special quasirandom structure, and its relaxation to start DFT from (99 atoms): 74 s on 4 vCPUs (AMD EPYC).", "r²SCAN+rVV10+SOC single point with band energies (3 atoms, 33 k-points, bands at 3 k-points): 8 s on 4 vCPUs (Intel Xeon).", "Together these used 2.0 vCPU-hours.", "Of these, the runs added for a random alloy's supercell (methods run: r²SCAN+rVV10, a learned potential, HSE06, r²SCAN+rVV10+SOC) used 2.0 vCPU-hours.", "A calculation may also rest on runs that weren't added for it.", "Its runs, timed or not, include those on its pure end members."]}}